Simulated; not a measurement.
{"formula": "Nd2BiO2", "space_group": "I4/mmm", "property": "plasma frequency and Fermi velocity", "method": {"name": "r²SCAN", "program": "Our DFT code and BoltzTraP2 26.3.1", "known_error": "In our tests on 28 metals, its plasma frequencies missed the measured ones by 13% in the median and were mostly too high, most of all in the magnets Fe and FeSn, at 1.7 and 2.6 times the measured."}, "notes": ["BoltzTraP2 interpolated the bands from 3159 irreducible k-points. The sums over the Fermi surface are at 300 K, without spin–orbit coupling. The plasma frequency is Drude's, unscreened. All electrons are taken to have one mean free path λ, which isn't calculated. Correlations that make electrons heavier are left out.", "The remaining notes are on the crystal's structure and ground state.", "Nd is calculated as trivalent, with its 4f electrons held in the core, so their moment and levels are left out. Its PAW file is pslibrary's, regenerated with an added f projector that was set by agreement with VASP.", "The ground state's values with spin–orbit coupling are our DFT code's without it, plus the changes that VASP finds in r²SCAN, since our DFT code can't add it with our PAW files that hold 4f electrons in the core."], "values": {"plasma_frequency_eV": 4.37, "rms_fermi_velocity_1e5_m_per_s": 11.0, "resistivity_times_mean_free_path_1e-16_ohm_m2": 28.3, "lowest_plasma_frequency_eV": 0.21, "highest_plasma_frequency_eV": 5.35, "resistivity_times_mean_free_path_along_best_axis_1e-16_ohm_m2": 18.9, "resistivity_times_mean_free_path_along_worst_axis_1e-16_ohm_m2": null}, "structure": {"cell": {"a": 4.01, "c": 13.971}, "sites": [["Nd", "4e", 0, 0, 0.3347], ["Bi", "2a", 0, 0, 0], ["O", "4d", 0, 0.5, 0.25]], "relaxed_in": "r²SCAN", "starting_structure": "a calculated one from the Materials Project"}, "ground_state": {"method": "r²SCAN", "program": "our DFT code", "energy_above_hull_meV_per_atom": 0, "magnetic_order_without_4f_moments": "none"}, "notes_on_the_results": {"notes": ["The plasma frequency is 5.35 eV in the ab plane and 0.21 along c, with a root mean square of 4.37.", "The resistivity times λ is 18.9 × 10⁻¹⁶ Ω m² in the ab plane and 12000 along c, with a harmonic mean of 28.3. A product of over 999 isn't given as a value, since it is only rough, and the k-mesh's noise can make it far too low."]}, "run_times": {"this_property": ["Our DFT code, r²SCAN single point with band energies, 6 runs (5 atoms, 400 k-points): from 10 s (bands at 87 k-points) to 18 s (bands at 320 k-points) on 4 vCPUs (AMD EPYC), summing to 91 s.", "Our DFT code, r²SCAN single point with band energies, 3 runs (5 atoms, 400 k-points): from 7 s (bands at 525 k-points) to 24 s (bands at 3,159 k-points) on 16 vCPUs (AMD EPYC), summing to 43 s.", "BoltzTraP2, band interpolation and Boltzmann transport, 5 runs (5 atoms, 2 bands): from 5 s (180 irreducible k-points) to 73 s (3,159 irreducible k-points) on 4 vCPUs, summing to 1.7 min.", "Together these used 24 vCPU-minutes."]}}